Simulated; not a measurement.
{"formula": "LaNbO4", "space_group": "I4_1/a", "property": "refractive index and optical absorption", "method": {"name": "r²SCAN by independent particles, moved to HSE06's gap, without excitons, local fields, phonons or spin–orbit coupling", "program": "dft", "known_error": "In our tests on 54 crystals with direct gaps over 1.2 eV, it missed the refractive index measured below the gap by 3% on average, while Abbe numbers were about a quarter too high, and absorption near the edge was often only half the measured."}, "notes": ["r²SCAN misplaces the f levels of La, so the transitions from or to them are unreliable.", "The onsets share the error of HSE06's gap. In our tests on 35 oxides of early transition metals to which it gave over 4 eV, HSE06's gap was always wider than the measured one, mostly an edge of absorption, by 1.0 eV on average.", "Coordinates of k are in the reciprocal axes of the conventional cell.", "The remaining notes are on the crystal's structure and ground state.", "In a wide-gap oxide of Ti, V, Nb, Ta, Mo or W, the gap in r²SCAN is typically 0 to 15% below the measured edge of absorption, by our tests."], "values": {"refractive_index_at_long_wavelengths": 2.06, "electronic_permittivity": 4.23, "refractive_index_at_589_nm": 2.1, "refractive_index_at_589_nm_by_polarisation": {"across c": 2.12, "along c": 2.06}, "birefringence_at_long_wavelengths": 0.057, "birefringence_at_589_nm": 0.062, "abbe_number": 37, "onset_of_direct_absorption_at_1_per_μm_eV": 5.86, "onset_above_band_gap_eV": 0.08, "onset_of_direct_absorption_at_10_per_μm_eV": 5.96, "direct_absorption_at_589_nm_per_μm": 0, "efficiency_of_an_ideal_solar_cell_0.5_μm_thick_by_direct_absorption_percent": 0.0}, "measured": ["Measured on LaNbO4 (C2/c): refractive index 2.2 (at 589 nm, greatest principal value).", "Measured on LaNbO4 (C2/c): refractive index 2.105 (at 589 nm, middle principal value).", "Measured on LaNbO4 (fergusonite, C2/c): refractive index 2.094 (single crystal, middle principal value).", "Measured on LaNbO4 (fergusonite, C2/c): refractive index 2.077 (single crystal, least principal value).", "Measured on LaNbO4 (C2/c): refractive index 2.087 (at 589 nm, least principal value).", "Measured on LaNbO4 (fergusonite, C2/c): refractive index 2.187 (single crystal, greatest principal value)."], "structure": {"origin_choice": 2, "cell": {"a": 5.406, "c": 11.625}, "sites": [["La", "4a", 0, 0.25, 0.125], ["Nb", "4b", 0, 0.25, 0.625], ["O", "16f", 0.1609, 0.0067, 0.7109]], "relaxed_in": "r²SCAN", "starting_structure": "a calculated one from the Materials Project"}, "ground_state": {"method": "r²SCAN", "program": "dft", "energy_above_hull_meV_per_atom": 0, "magnetic_order": "none"}, "notes_on_the_results": {"notes": ["Every transition is moved up by 1.09 eV, which makes the least direct gap 5.85 eV, as in HSE06. The band gap in HSE06 is 5.78 eV, and without phonons nothing is absorbed between the two.", "The transition across r²SCAN's least direct gap, at the zone-boundary point k = (0, 0, 1), is weak: its Kane energy 2|p|²/m is 0.34 eV, as a mean over polarisations (0.51 across c and 0.00 along c). Several states lie at each end, and the Kane energy is summed over those at one end. The first transition at that point whose mean Kane energy is 1 eV or more lies 0.46 eV higher.", "Some polarisation reaches 1 per μm at 5.85 eV, and at 5.99 eV all of them do, a spread of 0.13 eV. By axis, it is first reached at 5.85 eV across c and 5.99 eV along c.", "Up to 13 eV, the mean ε₂, smoothed, has peaks of 6.2 at 6.8 eV and 7.0 at 10.1 eV."]}, "run_times": {"this_property": ["HSE06 single point with band energies (12 atoms, 32 k-points, bands at 4 k-points): 32 s on 16 vCPUs (AMD EPYC).", "r²SCAN single point with independent-particle optics, 2 runs (12 atoms, 5×5×5 k-mesh): 9 s (1 k-point for the optics, 58 empty bands) and 1.8 min (71 empty bands) on 4 vCPUs (AMD EPYC).", "Together these used 16 vCPU-minutes."]}}